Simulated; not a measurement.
{"formula": "CaAuGaAl", "space_group": "C2/m", "property": "optical response and colour of a metal", "method": {"name": "r²SCAN", "program": "dft", "known_error": "In our tests on 21 metals, its reflectance near 633 nm missed the measured one by 4 percentage points in the median, but by 19 to 28 in copper, TiN and AuAl₂, and in an earlier test by 38 in VN."}, "notes": ["The spectrum is that of independent particles, without local fields or spin–orbit coupling. The free electrons' damping isn't calculated, but taken as 0.1 eV. The transitions between bands are smeared by 0.1 eV, and their lifetimes, which would smooth peaks and dips, are left out.", "A reflectance is a flat surface's at normal incidence, and the colour is that of its mirror reflection in daylight. They and ε are means over polarisations. The film is free-standing and has that mean ε, and the sunlight is AM1.5G. The sphere is far smaller than the wavelength, and a value for a range is a mean over photon energy.", "r²SCAN puts the filled d bands of Au too high, so any transitions from them begin too low, in a true metal by some tenths of an eV.", "The lowest plasmon is taken as the first energy at which ε₁ rises through zero with an ε₂ under 2, or under 5 if that zero is sharp. The strongest peak of energy loss can lie far higher. Over 8 eV ε₁ often grazes zero, so the plasmon can be many eV wide, and another zero could have counted. Its energy hasn't been tested against measurement."], "structure": {"cell": {"a": 10.333, "b": 4.425, "c": 6.902, "beta": 90.87}, "sites": [["Ca", "4i", 0.0802, 0, 0.2585], ["Au", "4i", 0.2081, 0, 0.7508], ["Ga", "4i", 0.3721, 0, 0.4444], ["Al", "4i", 0.363, 0, 0.0575]], "relaxed_in": "r²SCAN", "starting_structure": "a calculated one from the Open Quantum Materials Database"}, "values": {"unscreened_plasma_energy_of_free_electrons_eV": 4.63, "least_unscreened_plasma_energy_over_polarisations_eV": 4.2, "polarisation_of_plasmon_and_onset": "in the direction in which the crystal conducts best", "lowest_plasmon_eV": 13.16, "interband_onset_eV": null, "reflectance_percent": {"450 nm": 57, "550 nm": 55, "633 nm": 56, "650 nm": 56}, "permittivity_at_633_nm": {"ε1": -1.6, "ε2": 24}, "interband_ε2": {"0.5 eV": 33, "0.75 eV": 30, "1 eV": 22, "1.25 eV": 21, "1.5 eV": 23, "2 eV": 23, "3 eV": 15, "5 eV": 5.2}, "plasmonic_quality_−ε1/ε2_at_633_nm": 0.06, "colour_CIELAB": {"L*": 79, "a*": 2, "b*": -1, "C*": 2}, "sunlight_absorbed_by_an_opaque_piece_percent": 41, "daylight_through_a_10_nm_film_percent": 22, "width_of_hyperbolic_range_eV": 0.0, "absorption_of_a_small_sphere_in_water_um2_per_um3": {"400 to 700 nm": 13, "700 to 1350 nm": 6.2}, "mean_interband_ε2_from_800_to_2500_nm": 25}, "ground_state": {"method": "r²SCAN", "program": "dft", "energy_above_hull_meV_per_atom": 47, "magnetic_order": "none"}, "notes_on_the_results": {"notes": ["The free electrons' plasma energy is 4.63 eV (5.4 along b, 4.2 at 41° from c and 4.2 at 42° from a). The plasmon is given for light polarised in the direction in which the crystal conducts best. That polarisation's ε₁ first rises through zero at 1.54 eV, but with an ε₂ of 10 that is too damped to count as a plasmon. The lowest zero that is sharp, or has little loss, is the plasmon at 13.16 eV.", "For light polarised in the direction in which the crystal conducts best, the ε₂ of the transitions between bands is already over 1 at 0.3 eV, the lowest energy that is looked at, so no onset is given. A clear window, in which it stays under 1 just above the plasmon, is looked for only where the plasmon lies under 5 eV.", "At 633 nm, by axis, ε is −8.7 + 27i at 14° from c, −2.5 + 31i at 15° from a and 6.5 + 14i along b. Depending on the polarisation, the reflectance runs from 42 to 64%, a contrast of 22 points.", "The absorption of a small sphere of it in water has no strong, clear peak between 0.5 and 5 eV, but rises to 102 μm² per μm³ by 5 eV. The sphere's plasmon needs ε₁ near −3.5 and a small ε₂.", "From 0.96 eV to 2.82 eV, ε₁ is negative for one polarisation and positive for another. But to count as hyperbolic it has to be larger in size than ε₂ in both, and no such range is 0.05 eV wide. Within that stretch it comes nearest at 1.18 eV, where ε is −9.2 + 15i along b and 13 + 21i at 15° from a."]}, "run_times": {"this_property": ["r²SCAN single point with independent-particle optics (8 atoms, 400 k-points, 200-point k-mesh for the optics, 102 bands, k·p interpolation between the k-points): 1.8 min on 4 vCPUs (AMD EPYC)."]}}